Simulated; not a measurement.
{"title": "Diffusion of Rh through orthorhombic MoN, by Mo vacancies", "series": ["Guests in orthorhombic MoN, on the Mo site", "Rh in conducting nitrides, on a metal's site"], "method": "Plane-wave PAW DFT in our DFT code, in a neutral periodic cell of the ideal crystal, of fixed size, at 0 K, with no zero-point energy or spin–orbit coupling. The learned potential PET-OMat-S 1.0 proposed starting structures, and gives none of the values. r²SCAN relaxed them with quicker settings: a 2×2×2 k-mesh, a smearing of 0.2 eV, coarser grids, larger cores for a host's late metals, and plane waves that fade out around 390 eV. r²SCAN's energies are single points at those structures, on a 7×7×6 mesh (interpolated from a coarser one) with that cutoff at 510 eV and a search for lower electronic and magnetic states, and are extrapolated from a smearing of 0.1 eV to none. PBEsol, RPBE and optB86b-vdW gave single points on the coarse mesh, with spin only where r²SCAN has moments and with those structures stretched to each one's own lattice, and take r²SCAN's correction for the mesh.", "search": "The potential found 21 forms and tried 113 paths between them. r²SCAN then made 18 relaxations, screened the saddles that could matter by single points, and made 19 climbing-image elastic bands, from bent starts. No saddle's vibrations were calculated. The search allows one vacancy, within 4.8 Å of the guest, and at most one host atom on a wrong site, so it leaves out clusters of vacancies. This is diffusion through the perfect lattice, while in a real film grain boundaries are often much faster.", "definitions": "The migration barrier is the highest saddle of the lowest path found on which the guest can travel without end, over the defect's lowest form. The pair has to travel as a whole, so the vacancy must also get round the guest, or leave it and come back. A binding energy is positive where the two attract. The activation energies are the highest saddle over the lone guest on its site, with and without the cost of making the vacancy, and hold at low temperature while few guests are paired. But where a vacancy costs less than the binding energy, most guests on these sites are paired in equilibrium, so the one with equilibrium vacancies counts from the pair, and equals the migration barrier. Clusters aren't allowed for. A guest that prefers another sort of site has to pay that difference too. A removed host atom goes to a reservoir at either of two limits. Each is where the host meets that pure element (body-centred cubic Mo; N₂ gas) or, if that comes first, where the other element's vacancies cost nothing. Each method has its own limits, which are named as in r²SCAN. These are outer bounds, which ignore antisites, the host's other compounds and any that the guest would form. A relaxation volume is by how much the defect would swell the crystal at a fixed shape (which the bulk modulus also assumes), and directions are on the conventional cell's three axes.", "known_errors": "Against measurements, the main method's activation energies with equilibrium vacancies, taken at a pure element's chemical potential or midway between the two and not at these records' narrower limits, were 51% off on average (2.25 eV, and at worst 101% too high, for Mo in MoSi₂) for 10 cases in TiC, ZrC, NbC, NiAl, MoSi₂, TiSi₂, CoSi₂ and TiN, and 9 were too high. That misses our mark for the values. The other functionals erred alike. The cell's size and the search's limits explain a part. The rest, which wasn't tested, is probably that real samples are off stoichiometry, and diffuse by clusters of defects or along boundaries. So diffusion in a real film may be many decades faster. The barrier wasn't checked apart from the other terms. In tests, a final mesh 1.6 times as dense moved 9 barriers by 0.01 eV on average (0.4% of their size, and 0.03 eV at most), and 21 vacancies' formation energies by 0.03 eV on average (1.4% of their size, and 0.13 eV at most). Cells of twice the size moved 14 barriers by 0.09 eV on average (3.0% of their size, and 0.39 eV at most), and 12 vacancies' formation energies by 0.07 eV on average (2.3% of their size, and 0.29 eV at most). VASP in our DFT code's place moved 7 barriers by 0.01 eV on average (0.3% of their size, and 0.02 eV at most), and 4 vacancies' formation energies by 0.01 eV on average (0.3% of their size, and 0.02 eV at most). The search can miss a lower path or form. Of 53 routes that a test searched again, twice as hard and with other potentials, 4 ended with a saddle or a resting form over 0.1 eV lower, and 2 with one that much higher, by up to 23% of the barrier. Binding energies are less sure in proportion. The denser mesh moved 7 of them by 0.03 eV on average (9% of their size, and 0.06 eV at most), and the larger cells moved 10 by 0.04 eV (10%, and 0.14 eV at most).", "doubts": ["Some of these results are doubtful; see the notes after them."], "host": {"name": "orthorhombic MoN", "structure": "MnP type, a distortion of the NiAs stacking, as a model of the hexagonal δ phase, which is unstable at 0 K in r²SCAN", "space_group": "Pnma (62)", "r²SCAN lattice constants, Å": [5.619, 2.854, 5.016], "r²SCAN bulk modulus, GPa": 355, "supercell": "96 sites, at least 10.24 Å from their images", "formation energy, eV per atom": {"r²SCAN": -0.51, "PBEsol": -0.61, "RPBE": -0.22, "optB86b-vdW": -0.59}, "r²SCAN mean Bader charges, e": {"Mo": 1.48, "N": -1.48}, "r²SCAN chemical potentials, in eV from the pure elements'": {"Mo-rich": {"Mo": 0.0, "N": -1.03}, "N-rich": {"Mo": -1.03, "N": 0.0}}}, "values": {"migration barrier, eV": {"r²SCAN": 2.63, "PBEsol": 3.05, "RPBE": 2.63, "optB86b-vdW": 2.91}, "vacancy's formation energy, eV": {"against pure Mo": {"r²SCAN": 1.04, "PBEsol": 1.07, "RPBE": 0.53, "optB86b-vdW": 1.07}, "Mo-rich": {"r²SCAN": 1.04, "PBEsol": 1.07, "RPBE": 0.53, "optB86b-vdW": 1.07}, "N-rich": {"r²SCAN": 0.01, "PBEsol": 0.0, "RPBE": 0.09, "optB86b-vdW": 0.0}}, "activation energy with equilibrium vacancies, eV": {"Mo-rich": {"r²SCAN": 3.19, "PBEsol": 3.8, "RPBE": 2.8, "optB86b-vdW": 3.64}, "N-rich": {"r²SCAN": 2.63, "PBEsol": 3.05, "RPBE": 2.63, "optB86b-vdW": 2.91}}, "binding energy of the lowest pair, eV": {"r²SCAN": 0.48, "PBEsol": 0.32, "RPBE": 0.36, "optB86b-vdW": 0.34}, "activation energy at a fixed concentration of vacancies, eV": {"r²SCAN": 2.15, "PBEsol": 2.72, "RPBE": 2.27, "optB86b-vdW": 2.57}, "r²SCAN binding energy of a pair 4.04 Å apart, partly with the quicker settings, eV": 0.0, "the path's highest hop that moves the guest": {"in which": "the guest moves 2.69 Å", "its top over the lowest pair, eV": {"r²SCAN": 1.75, "PBEsol": 1.75, "RPBE": 1.49, "optB86b-vdW": 1.66}}, "directions": "That barrier is for travel along [0 1 0] or any equivalent. A vacancy that goes further than 4.8 Å from the guest wasn't tried, and might open more directions at that barrier.", "migration barrier within the (1 0 0) plane or any equivalent (an upper bound), eV": {"r²SCAN": 2.94, "PBEsol": 3.29, "RPBE": 2.93, "optB86b-vdW": 3.15}, "migration barrier in all three dimensions (an upper bound), eV": {"r²SCAN": 3.06, "PBEsol": 3.29, "RPBE": 2.93, "optB86b-vdW": 3.16}, "agreement": "r²SCAN, PBEsol, RPBE and optB86b-vdW put the migration barrier from 2.63 to 3.05 eV, a spread of 16% of r²SCAN's value."}, "rates": {"about": "Each is log₁₀ of a rate in s⁻¹, as ν exp(−E/kT) with that functional's energy. ν is 4.2 THz, the frequency in a sine-shaped well of the limiting hop's r²SCAN height, length and mass. That leaves out the entropy and the number of equivalent hops, which can add two or more decades, and an error of 0.1 eV is 0.75 decades at 400 °C.", "one pair's passages over the highest saddle": {"100 °C": {"r²SCAN": -22.9, "PBEsol": -28.5, "RPBE": -22.9, "optB86b-vdW": -26.7}, "400 °C": {"r²SCAN": -7.0, "PBEsol": -10.2, "RPBE": -7.1, "optB86b-vdW": -9.2}, "800 °C": {"r²SCAN": 0.3, "PBEsol": -1.7, "RPBE": 0.3, "optB86b-vdW": -1.1}}}, "the lowest form, in r²SCAN": {"form": "The guest is on a site of Mo, 0.31 Å from its centre. Empty site: Mo (2.5 Å from the guest).", "guest's nearest atoms' distances, Å": {"N": [2.05, 2.05, 2.06, 2.49, 2.5, 2.51]}, "guest's Bader charge, e": 0.66, "guest's Bader volume, Å³": 12.9, "guest's moment, μB": 0.0, "relaxation volume, Å³": -4.6, "atoms around the guest (x y z from it, Å)": "N 1.11 0.00 1.73; N 1.07 -1.46 -0.97; N 1.06 1.47 -0.97; N -1.71 0.00 -1.82; N -1.86 1.48 0.79; N -1.87 -1.48 0.79; Mo -0.31 -1.50 2.25; Mo -0.31 1.50 2.25; Mo -0.31 -2.87 0.02; Mo -0.31 2.88 0.01; Mo -0.28 -1.39 -2.70; Mo -0.28 1.40 -2.70; Mo -3.12 0.00 -0.26; N 1.22 -2.85 1.52; N 1.22 2.86 1.52"}, "the highest saddle, in r²SCAN": {"on a hop in which": "an atom of Mo moves 2.64 Å", "that atom's nearest atoms' distances, Å": {"N": [1.94, 2.05, 2.13, 2.36], "Mo": [2.48]}, "guest's nearest atoms' distances, Å": {"N": [2.1, 2.11, 2.26, 2.27, 2.29, 2.51], "Mo": [2.63, 2.7]}, "guest's Bader charge, e": 0.59, "guest's Bader volume, Å³": 12.8, "guest's moment, μB": 0.0, "relaxation volume, Å³": -0.6, "atoms around the guest (x y z from it, Å)": "N 1.37 0.01 1.59; N 1.20 -1.43 -0.98; N 1.31 1.57 -0.96; N -1.56 1.46 0.78; N -1.42 0.05 -1.79; N -2.00 -1.34 0.71; Mo -0.41 -2.15 1.44; Mo 2.69 0.00 -0.23; Mo -0.08 1.52 2.28; Mo -2.92 0.16 -0.24; Mo -0.10 2.95 0.03; Mo -0.09 -1.47 -2.71; Mo -0.09 1.52 -2.70"}, "path": {"about": "Energies here are r²SCAN's with the quicker settings, over form A, which is the lowest with the final ones. These hops can be repeated without end, and each round advances the guest by 1.43 Å along [0 1 0] on average.", "forms": {"A": {"energy, eV": 0.0, "form": "The guest is on a site of Mo, 0.31 Å from its centre. Empty site: Mo (2.5 Å from the guest)."}, "B": {"energy, eV": 0.22, "form": "The guest is on a site of Mo, 0.06 Å from its centre. Empty site: Mo (2.6 Å from the guest)."}, "C": {"energy, eV": 0.42, "form": "The guest is on a site of Mo, 0.09 Å from its centre. Empty site: Mo (2.8 Å from the guest)."}}, "hops": [{"from": "B", "to": "C", "in which": "an atom of Mo moves 2.64 Å", "top, eV": 2.63}, {"from": "C", "to": "C", "in which": "the guest moves 2.69 Å", "top, eV": 1.71}, {"from": "C", "to": "B", "in which": "an atom of Mo moves 2.64 Å", "top, eV": 2.63}, {"from": "B", "to": "B", "in which": "the guest moves 2.61 Å", "top, eV": 1.1}]}, "notes_on_the_results": {"doubts": ["With the quicker settings the perfect supercell distorts by itself, and gains 0.07 eV. Its defects may distort it differently, so their energies are uncertain by about that much."]}, "run_times": ["r²SCAN relaxation of the perfect supercell, in our DFT code (96 atoms): 48 s on 16 vCPUs (AMD EPYC).", "r²SCAN single points at the full cutoff, on the fine mesh with a search for lower electronic states, and on the coarse mesh, in our DFT code, 2 runs (95 to 96 atoms): 509 to 607 s each on 16 vCPUs (AMD EPYC).", "single points in PBEsol, RPBE, optB86b-vdW, in our DFT code, 2 runs (95 to 96 atoms): 63 to 98 s each on 8 vCPUs (AMD EPYC).", "relaxations of a reference crystal or molecule in each functional, in our DFT code, 8 runs (1 to 8 atoms): 6 to 66 s each on 8 vCPUs (AMD EPYC).", "a search for forms and paths with the learned potential PET-OMat-S 1.0, which only proposes structures (95 atoms): 1,486 s on 8 vCPUs (AMD EPYC).", "a stretch of the search for the lowest path, which is many r²SCAN relaxations and elastic bands, in our DFT code (95 atoms): 934 s on one H100.", "r²SCAN single points at the full cutoff, on the fine mesh with a search for lower electronic states, and on the coarse mesh, in our DFT code, 11 runs (95 to 96 atoms): 20 to 42 s each on one H100.", "single points in PBEsol, RPBE, optB86b-vdW, in our DFT code, 2 runs (95 to 96 atoms): 13 to 144 s each on one H100.", "a search for single sites' forms with the learned potential PET-OMat-S 1.0, which only proposes structures, 2 runs (95 to 96 atoms): 47 to 493 s each on 4 vCPUs (AMD EPYC, Intel Xeon).", "r²SCAN relaxations of one site, in our DFT code, 2 runs (95 to 96 atoms): 68 to 201 s each on 8 vCPUs (AMD EPYC, AMD EPYC 9755)."]}